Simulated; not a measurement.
{"formula": "BaCaFe4O7", "space_group": "Cc", "property": "phonon spectrum", "method": {"name": "harmonic phonons by finite displacements in r²SCAN+U", "program": "The DFT code for the forces and phonopy 4.13 for the interpolation, with our own scripts for the force constants and sums", "known_error": "In our tests of r²SCAN on magnetic insulators, mostly with a U, the highest optical frequency at Γ, without any longitudinal shift, was typically 1% from the measured one and at worst 35% (17 crystals), and the entropy, which lacks the spins' part, up to 22% too low (4)."}, "notes": ["The force constants are from frozen waves at 6 distinct wavevectors, on a superlattice that is at least 12 Å across.", "The LO–TO splitting is from Born charges and ε∞ found by perturbation theory with PBEsol+U, on the crystal as relaxed in PBEsol+U, with a U of 3.5 eV on Fe, so the longitudinal modes and the highest frequency are less sure than the rest.", "The optical frequencies at Γ are without the shift of the longitudinal modes.", "The sums over the modes are given whether or not the crystal survives to each temperature, and leave out anharmonicity, thermal expansion and the spins' part.", "An instability between the calculated wavevectors could be missed, as could a weak one to a uniform strain.", "The Debye temperature is that of a Debye spectrum with the same mean frequency, and can lie far from the usual one, which rests on the sound waves.", "The dispersion's lines are in the reciprocal axes of the conventional cell, and run from Γ up to the wave that doubles the primitive cell. A point with * is interpolated, which is least sure for the lowest branches, and can make a real mode imaginary. At ζ = 0 the longitudinal modes have their shift for that direction.", "Wavevectors q are in the reciprocal axes of the conventional cell. After ≡ comes the shortest equivalent one.", "The remaining notes are on the crystal's structure and ground state.", "In our tests on oxides, the gap in r²SCAN with a U missed measured ones by 0.5 eV on average, and was about as often too wide as too narrow.", "r²SCAN+U can choose the wrong magnetic order, or give one to a crystal that really has none.", "With a U, an order of the d orbitals can distort a crystal far more than it really does."], "caution": "Some of these results are doubtful; see the notes after them.", "values": {"has_imaginary_modes": false, "highest_frequency_cm-1": 680, "optical_frequencies_at_gamma_cm-1": [39, 56, 64, 66, 72, 85, 87, 95, 101, 101, 109, 118, 118, 123, 131, 131, 144, 144, 148, 148, 155, 161, 167, 175, 187, 188, 193, 196, 207, 211, 221, 224, 237, 249, 252, 260, 263, 271, 273, 279, 283, 295, 304, 304, 332, 359, 364, 391, 392, 398, 406, 428, 429, 444, 448, 478, 478, 483, 490, 514, 527, 544, 551, 557, 574, 579, 581, 582, 603, 604, 612, 635, 643, 651, 677], "highest_longitudinal_frequency_at_gamma_cm-1": 678, "frequencies_at_zone_boundary_cm-1": {"q = (1/2, 1/2, 1/2)": [21, 47, 56, 63, 66, 75, 79, 87, 90, 95, 96, 109, 114, 118, 118, 123, 126, 134, 144, 146, 153, 160, 163, 167, 169, 172, 173, 181, 186, 198, 202, 207, 212, 216, 226, 233, 236, 239, 253, 256, 260, 271, 277, 283, 290, 301, 329, 337, 349, 370, 396, 403, 416, 423, 437, 440, 453, 474, 476, 488, 488, 492, 502, 514, 546, 552, 565, 570, 579, 584, 607, 608, 624, 635, 636, 641, 664, 665], "q = (1, 0, 0) ≡ (0, 1, 0)": [31, 52, 62, 63, 64, 68, 83, 88, 91, 100, 104, 110, 115, 116, 119, 126, 130, 133, 137, 143, 147, 151, 156, 166, 168, 173, 176, 184, 190, 191, 191, 198, 208, 217, 228, 232, 238, 245, 251, 253, 263, 267, 280, 284, 285, 295, 341, 347, 378, 381, 393, 394, 401, 410, 425, 440, 455, 461, 472, 473, 489, 490, 514, 539, 543, 545, 551, 563, 575, 585, 614, 616, 627, 632, 642, 644, 661, 669], "q = (1/2, 1/2, 0)": [37, 43, 46, 59, 66, 75, 82, 90, 91, 95, 104, 106, 112, 116, 120, 124, 131, 136, 140, 144, 152, 156, 158, 163, 167, 169, 177, 182, 190, 195, 202, 208, 215, 220, 223, 230, 237, 239, 255, 263, 265, 268, 271, 281, 291, 300, 325, 341, 349, 368, 398, 405, 412, 424, 436, 447, 453, 471, 478, 484, 487, 493, 501, 516, 548, 552, 558, 571, 580, 586, 607, 614, 614, 637, 638, 644, 655, 670], "q = (0, 0, 1/2)": [39, 39, 44, 44, 56, 56, 77, 77, 89, 89, 98, 98, 103, 103, 118, 118, 130, 130, 134, 134, 139, 139, 158, 158, 163, 163, 172, 172, 183, 183, 209, 209, 216, 216, 242, 242, 255, 255, 264, 264, 273, 273, 280, 280, 301, 301, 322, 322, 362, 362, 393, 393, 401, 401, 434, 434, 453, 453, 477, 477, 495, 495, 523, 523, 549, 549, 577, 577, 581, 581, 601, 601, 611, 611, 642, 642, 679, 679], "q = (1, 0, 1/2) ≡ (0, 1, 1/2)": [44, 44, 61, 61, 71, 71, 83, 83, 97, 97, 103, 103, 111, 111, 123, 123, 128, 128, 144, 144, 154, 154, 160, 160, 169, 169, 182, 182, 187, 187, 198, 198, 218, 218, 224, 224, 237, 237, 254, 254, 266, 266, 279, 279, 294, 294, 346, 346, 379, 379, 392, 392, 409, 409, 428, 428, 460, 460, 474, 474, 488, 488, 525, 525, 544, 544, 560, 560, 580, 580, 616, 616, 628, 628, 641, 641, 666, 666]}, "dispersion_cm-1": {"(ζ, 0, 0)": {"ζ = 0": [0, 0, 0, 49, 56, 65, 66, 72, 85, 87, 96, 101, 103, 109, 118, 119, 123, 131, 131, 144, 146, 148, 155, 159, 161, 171, 175, 187, 188, 193, 196, 207, 211, 222, 224, 237, 249, 259, 260, 265, 271, 277, 283, 287, 298, 304, 314, 332, 364, 367, 391, 392, 406, 412, 429, 439, 448, 463, 478, 478, 490, 491, 517, 527, 544, 553, 557, 579, 579, 582, 603, 603, 612, 628, 640, 643, 652, 677], "ζ = 1/2*": [29, 45, 56, 56, 58, 72, 86, 91, 97, 103, 106, 107, 111, 116, 117, 125, 129, 135, 138, 143, 150, 150, 158, 161, 170, 170, 178, 179, 189, 195, 208, 210, 218, 219, 224, 225, 238, 245, 254, 261, 266, 270, 276, 280, 289, 292, 332, 336, 359, 360, 401, 405, 409, 425, 437, 442, 464, 468, 474, 483, 491, 492, 505, 514, 548, 551, 560, 573, 577, 586, 607, 613, 619, 634, 638, 644, 654, 669], "ζ = 1": [31, 52, 62, 63, 64, 68, 83, 88, 91, 100, 104, 110, 115, 116, 119, 126, 130, 133, 137, 143, 147, 151, 156, 166, 168, 173, 176, 184, 190, 191, 191, 198, 208, 217, 228, 232, 238, 245, 251, 253, 263, 267, 280, 284, 285, 295, 341, 347, 378, 381, 393, 394, 401, 410, 425, 440, 455, 461, 472, 473, 489, 490, 514, 539, 543, 545, 551, 563, 575, 585, 614, 616, 627, 632, 642, 644, 661, 669]}, "(0, ζ, 0)": {"ζ = 0": [0, 0, 0, 39, 57, 64, 67, 74, 85, 90, 95, 101, 104, 109, 118, 118, 123, 131, 131, 144, 148, 148, 150, 156, 161, 167, 175, 187, 188, 193, 196, 207, 211, 221, 224, 237, 252, 252, 263, 265, 273, 279, 282, 292, 295, 304, 309, 332, 359, 378, 391, 392, 398, 411, 428, 432, 444, 452, 478, 480, 483, 499, 514, 529, 544, 551, 557, 574, 581, 581, 603, 604, 609, 635, 642, 651, 654, 678], "ζ = 1/2*": [36, 42, 47, 57, 67, 71, 72, 83, 89, 94, 96, 106, 107, 110, 118, 121, 127, 128, 143, 143, 146, 151, 153, 157, 160, 171, 174, 180, 182, 188, 194, 205, 217, 224, 232, 234, 238, 251, 257, 258, 269, 274, 278, 282, 292, 299, 326, 343, 369, 380, 392, 394, 398, 411, 425, 439, 448, 456, 474, 478, 484, 496, 514, 533, 544, 549, 553, 566, 576, 588, 609, 610, 618, 634, 641, 647, 658, 674], "ζ = 1": [31, 52, 62, 63, 64, 68, 83, 88, 91, 100, 104, 110, 115, 116, 119, 126, 130, 133, 137, 143, 147, 151, 156, 166, 168, 173, 176, 184, 190, 191, 191, 198, 208, 217, 228, 232, 238, 245, 251, 253, 263, 267, 280, 284, 285, 295, 341, 347, 378, 381, 393, 394, 401, 410, 425, 440, 455, 461, 472, 473, 489, 490, 514, 539, 543, 545, 551, 563, 575, 585, 614, 616, 627, 632, 642, 644, 661, 669]}, "(0, 0, ζ)": {"ζ = 0": [0, 0, 0, 51, 56, 66, 68, 72, 85, 87, 96, 101, 103, 109, 118, 122, 123, 131, 131, 144, 146, 148, 148, 155, 161, 169, 175, 187, 188, 193, 196, 207, 211, 221, 224, 249, 249, 258, 260, 264, 271, 276, 283, 285, 296, 304, 307, 332, 360, 364, 391, 392, 399, 406, 429, 441, 448, 452, 478, 478, 490, 503, 514, 527, 544, 557, 569, 579, 581, 582, 599, 603, 606, 612, 640, 643, 672, 677], "ζ = 1/4*": [20, 23, 44, 52, 53, 59, 64, 76, 86, 89, 96, 101, 101, 108, 119, 122, 126, 129, 131, 141, 141, 147, 154, 155, 161, 168, 169, 181, 185, 185, 205, 205, 216, 219, 234, 247, 251, 256, 259, 265, 272, 275, 282, 282, 298, 304, 312, 329, 360, 364, 392, 393, 399, 405, 430, 438, 450, 453, 477, 477, 491, 500, 518, 526, 546, 554, 572, 579, 581, 581, 600, 602, 608, 612, 641, 643, 675, 679], "ζ = 1/2": [39, 39, 44, 44, 56, 56, 77, 77, 89, 89, 98, 98, 103, 103, 118, 118, 130, 130, 134, 134, 139, 139, 158, 158, 163, 163, 172, 172, 183, 183, 209, 209, 216, 216, 242, 242, 255, 255, 264, 264, 273, 273, 280, 280, 301, 301, 322, 322, 362, 362, 393, 393, 401, 401, 434, 434, 453, 453, 477, 477, 495, 495, 523, 523, 549, 549, 577, 577, 581, 581, 601, 601, 611, 611, 642, 642, 679, 679]}}, "density_of_states": {"bin_width_cm-1": 40, "percent_of_modes": [2, 7, 10, 11, 9, 8, 8, 4, 3, 4, 5, 5, 5, 4, 5, 6, 4]}, "mean_frequency_cm-1": 305, "mean_frequency_by_element_cm-1": {"Ba": 83, "Ca": 221, "Fe": 228, "O": 393}, "debye_temperature_of_the_mean_frequency_K": 586, "widest_gap_cm-1": 10, "branch_groups": [{"branches": 50, "range_cm-1": [0, 381], "kinetic_energy_percent": {"Fe": 39, "O": 37, "Ba": 12, "Ca": 12}}, {"branches": 20, "range_cm-1": [391, 589], "kinetic_energy_percent": {"O": 83, "Fe": 16}}, {"branches": 8, "range_cm-1": [599, 680], "kinetic_energy_percent": {"O": 87, "Fe": 12}}], "zero_point_energy_meV_per_atom": 56.8, "vibrational_free_energy_meV_per_atom": {"50 K": 56, "100 K": 54, "200 K": 41, "298 K": 21, "600 K": -81, "1000 K": -272}, "vibrational_entropy_J_per_K_mol_atoms": {"50 K": 2.4, "100 K": 7.3, "200 K": 16.6, "298 K": 24.0, "600 K": 39.5, "1000 K": 51.7}, "isochoric_heat_capacity_J_per_K_mol_atoms": {"50 K": 4.5, "100 K": 10.0, "200 K": 16.8, "298 K": 20.2, "600 K": 23.5, "1000 K": 24.4}, "isochoric_specific_heat_at_298_K_J_per_g_K": 0.512, "mean_on_site_force_constant_N_per_m": {"Ba": 77, "Ca": 128, "Fe": 251, "O": 176}, "rms_displacement_along_one_axis_at_298_K_Å": {"Ba": 0.129, "Ca": 0.09, "Fe": 0.095, "O": 0.12}, "rms_displacement_along_one_axis_at_0_K_Å": {"Ba": 0.044, "Ca": 0.048, "Fe": 0.045, "O": 0.063}, "rms_displacement_by_axis_at_298_K_Å": {"Ba": {"a": 0.118, "b": 0.114, "c": 0.151}, "Ca": {"a": 0.089, "b": 0.087, "c": 0.094}, "Fe": {"a": 0.095, "b": 0.095, "c": 0.094}, "O": {"a": 0.115, "b": 0.114, "c": 0.129}}}, "structure": {"cell": {"a": 6.433, "b": 10.957, "c": 10.348, "beta": 91.28}, "sites": [["Ba", "4a", 0, 0.1693, 0], ["Ca", "4a", 0.0056, 0.1697, 0.624], ["Fe", "4a", 0.0089, 0.4933, 0.5615], ["Fe", "4a", 0.2656, 0.0868, 0.3144], ["Fe", "4a", 0.2804, 0.4255, 0.8165], ["Fe", "4a", 0.4738, 0.1828, 0.809], ["O", "4a", 0.002, 0.5, 0.2454], ["O", "4a", 0.0421, 0.0166, 0.7771], ["O", "4a", 0.2453, 0.2444, 0.2493], ["O", "4a", 0.269, 0.4592, 0.0025], ["O", "4a", 0.277, 0.2822, 0.7117], ["O", "4a", 0.3046, 0.1023, 0.495], ["O", "4a", 0.4302, 0.1578, 0.9912]], "relaxed_in": "r²SCAN+U (U = 2.5 eV on Fe)", "starting_structure": "a calculated one from the Open Quantum Materials Database"}, "ground_state": {"method": "r²SCAN+U", "program": "dft", "energy_above_hull_meV_per_atom": 23, "magnetic_order": "antiferromagnetic"}, "notes_on_the_results": {"notes": ["The zone's boundary is listed only where a wave doubles the cell. The softest mode there has 71% of its kinetic energy on Ba and 21% on O. O moves furthest.", "The forces are those of its calculated antiferromagnetic order at 0 K.", "Its d or f orbitals are ordered, and how its modes split depends on which of their states the search found.", "The remaining notes are on the crystal's structure and ground state.", "The crystal's relaxation began in space group P31c with 26 atoms in the primitive cell, and didn't keep that symmetry.", "Started from a learned potential's guess instead, DFT relaxes the crystal into another form, with space group Cc and 13.99 Å³ per atom, which is 3 meV per atom lower.", "The lowest calculated mixture of competing phases rests on the fitted energy of Fe, with which that metal's compounds are usually off by 0.1 eV for each of its atoms, and seldom by over 0.3. Alloys and other metal-rich compounds of Fe are left out in r²SCAN+U, and one of them might lower the mixture."]}, "run_times": {"this_property": ["r²SCAN+U single point, 352 runs (spin-polarised): from 62 s (52 atoms, 32 k-points) to 7.4 min (104 atoms, 16 k-points) on 16 vCPUs (AMD EPYC), summing to 26 h.", "PBEsol+U single point, 3 runs (52 atoms, spin-polarised): from 29 s (16 k-points) to 76 s (60 k-points) on 16 vCPUs (AMD EPYC), summing to 2.5 min.", "PBEsol+U search for the lowest filling of the orbitals (52 atoms, 4 k-points, spin-polarised, light settings): 3.1 min on 16 vCPUs (AMD EPYC).", "PBEsol+U relaxation (52 atoms, 16 k-points, spin-polarised, 10 steps): 1.7 min on 16 vCPUs (AMD EPYC).", "PBEsol+U single point with band energies, 2 runs (52 atoms, 60 k-points, spin-polarised): 2.7 min (bands at 64 k-points) and 2.8 min (bands at 56 k-points) on 16 vCPUs (AMD EPYC).", "PBEsol+U DFPT permittivity and Born charges with their ground state (52 atoms, 45 k-points, further k-points of its own for the field's response, spin-polarised): 15 min on 16 vCPUs (AMD EPYC).", "phonopy, phonon spectrum and thermal properties from given force constants (26 atoms): 9 s on 4 vCPUs (AMD EPYC).", "phonopy, phonon density of states from given force constants (26 atoms): 4 s on 4 vCPUs (AMD EPYC).", "phonopy, phonon dispersion from given force constants (26 atoms): 2 s on 4 vCPUs (AMD EPYC).", "Together these used 424 vCPU-hours."]}}